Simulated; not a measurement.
{"formula": "Sr2CaRh4Sn3", "space_group": "P-4m2", "property": "Mössbauer parameters", "of": {"nucleus": "119Sn"}, "method": {"name": "r²SCAN", "program": "dft", "known_error": "In our tests its isomer shifts missed 27 measured ones by 0.12 mm/s on average, and its splittings were typically a quarter off, and too large for tin(II)."}, "notes": ["The parameters are for atoms at rest. Velocities are for the γ ray of 23.87 keV. The splitting has the sign of eQVzz, for the excited level's tabulated quadrupole moment Q of −132 mb (Stone, IAEA, INDC(NDS)-0833, 2021). A site's number counts its element's sites in the structure's order.", "The isomer shift is against CaSnO₃ or SnO₂, from the density at the nucleus by a straight line that is fitted to the measured shifts of 27 sites. How well it ranks similar crystals hasn't been tested.", "Spin–orbit coupling is left out, which can move the gradients at and beside Sn. In our tests it moved some heavy elements' by next to nothing, and Bi's in Bi₂Se₃ by over half."], "values": {"sites": {"Sn1": {"isomer_shift_mm_per_s": 1.75, "quadrupole_splitting_mm_per_s": -0.1, "Vzz_1e21_V_per_m2": 1.2, "asymmetry": 0, "Vzz_axis": "along c"}, "Sn2": {"isomer_shift_mm_per_s": 1.72, "quadrupole_splitting_mm_per_s": 0.58, "Vzz_1e21_V_per_m2": -6.97, "asymmetry": 0.01, "Vzz_axis": "along c (towards a neighbouring Rh)"}}, "mean_isomer_shift_mm_per_s": 1.73}, "structure": {"cell": {"a": 4.49, "c": 11.271}, "sites": [["Sr", "2g", 0, 0.5, 0.2622], ["Ca", "1a", 0, 0, 0], ["Rh", "1c", 0.5, 0.5, 0.5], ["Rh", "1d", 0, 0, 0.5], ["Rh", "2g", 0, 0.5, 0.8563], ["Sn", "1b", 0.5, 0.5, 0], ["Sn", "2g", 0, 0.5, 0.6213]], "relaxed_in": "r²SCAN", "starting_structure": "a calculated one from the Alexandria database"}, "ground_state": {"method": "r²SCAN", "program": "dft", "energy_above_hull_meV_per_atom": 22, "magnetic_order": "none"}, "notes_on_the_results": {"notes": ["At Sn1, a coarser mesh of k-points changes the quadrupole splitting by 0.01 mm/s.", "By Löwdin's projections, Sn1's valence shell holds 1.33 s and 2.85 p electrons, of which the p orbital along the axis of Vzz holds 0.95 electrons, and the two across it 0.95 each on average; Sn2's valence shell holds 1.31 s and 2.76 p electrons, of which the p orbital along the axis of Vzz holds 0.96 electrons, and the two across it 0.90 each on average. These counts move charge from anions to cations, so they compare only between sites with like neighbours, and to about 0.03 electron. In our tests an imbalance of under 0.2 electron followed the gradient poorly. In a few test crystals an s electron was worth about +3.6 mm/s of shift, and a p electron −0.4."]}, "run_times": {"this_property": ["r²SCAN single point with electric field gradients (10 atoms, 1,620 k-points): 34 s on 16 vCPUs (AMD EPYC).", "r²SCAN single point with electric field gradients (10 atoms, 784 k-points): 62 s on 4 vCPUs (AMD EPYC).", "r²SCAN single point (10 atoms, 384 k-points): 45 s on 4 vCPUs (AMD EPYC).", "Together these used 16 vCPU-minutes."]}}